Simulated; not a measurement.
{"formula": "Cs2B12Br12", "space_group": "R-3", "property": "orbital make-up of the electronic states", "method": {"name": "r²SCAN+rVV10, with Löwdin's projections of the states", "program": "our DFT code", "known_error": "In our tests on 61 crystals, our DFT code and VASP agreed within 0.05 eV on a centre and 1 point on a share nine times in ten, but another choice of orbitals often changes a share by 10 to 60% of itself, and typically moves a centre by 0.1 eV, or by 0.3 for an early metal's d and 0.7 for a metal's p."}, "notes": ["Our DFT code projects the states on free atoms' orbitals, made orthogonal by Löwdin's method, and our own script averages over energy, so counts and shares are approximate.", "A shell's centre is the mean energy of the middle 80% of its filled states, over all its element's atoms, and its marks are the means around their 10% and 90% points. Its count includes its share of the bonds, so a formally empty shell has one too.", "Energies are from the valence-band top, and states are counted down to −17 eV. A shell may have gaps between its marks, so its centre is a mean and needn't be a level. Weight in a distant band can pull a mark far out, and the centre too.", "The shares of the highest filled and the lowest empty state are means over any states that are degenerate with them. Those within 0.3 eV can differ, since a flatter band nearby can outweigh that state.", "The empty d shell of Cs isn't projected on, so the other atoms' shares take in part of that weight.", "These states are calculated without spin–orbit coupling, which would split Br 4p and Cs 5p.", "The remaining notes are on the crystal's structure and ground state.", "The gap in r²SCAN+rVV10 is typically 20 to 30% too narrow, by our tests."], "caution": "Some of these results are doubtful; see the notes after them.", "values": {"filled_shells": {"Cs 5p": {"electrons_per_atom": 6.0, "centre_eV": -7.11, "lower_mark_eV": -7.5, "upper_mark_eV": -6.9}, "B 2p": {"electrons_per_atom": 2.3, "centre_eV": null, "lower_mark_eV": null, "upper_mark_eV": -1.1}, "Br 4p": {"electrons_per_atom": 5.2, "centre_eV": -1.76, "lower_mark_eV": -4.4, "upper_mark_eV": -0.4}}, "shares_within_0.3_eV_of_the_valence_band_top_percent": {"Br 4p": 72, "B 2p": 25, "the rest": 2}, "shares_within_0.3_eV_of_the_conduction_band_bottom_percent": {"Br 4p": 38, "B 2p": 18, "the rest": 45}, "shares_of_the_highest_filled_state_percent": {"Br 4p": 70, "B 2p": 28, "the rest": 2}, "shares_of_the_lowest_empty_state_percent": {"Br 4p": 33, "B 2p": 17, "the rest": 50}}, "structure": {"cell": {"a": 9.692, "c": 22.822}, "sites": [["Cs", "6c", 0, 0, 0.088], ["B", "18f", 0.0283, 0.1178, 0.5591], ["B", "18f", 0.0456, 0.1895, 0.4858], ["Br", "18f", 0.0245, 0.7635, 0.2018], ["Br", "18f", 0.0556, 0.2505, 0.6275]], "relaxed_in": "r²SCAN+rVV10", "starting_structure": "a calculated one from the Materials Cloud three-dimensional crystals database, as copied in the data set Massive Atomic Diversity"}, "ground_state": {"method": "r²SCAN+rVV10", "program": "our DFT code", "energy_above_hull_meV_per_atom": 13, "magnetic_order": "none"}, "notes_on_the_results": {"notes": ["Part of B 2p lies far down, among the s bands, which pull its lower mark down to −13.5 eV, and can pull its centre too, which comes out at −5.61 eV, so neither is given as a value.", "The highest energy at which Cs 5p holds most of the states is −6.95 eV, and the next band begins 0.10 eV above that.", "The rest of the states lies in shells that aren't named, such as most elements' outer s, or in no orbital, as between the atoms. At the conduction-band bottom it is so large that the named shells are a poor description. Most metals' empty p shells aren't projected on, so their neighbours' counts and shares take in part of that weight.", "The remaining notes are on the crystal's structure and ground state.", "The crystal lies 13 meV per atom above another structure of this formula, one from the Materials Project in space group R-3 too but with its atoms arranged differently."]}, "run_times": {"this_property": ["Our DFT code, r²SCAN+rVV10 single point with density of states (26 atoms, 4×4×4 k-mesh, 7×7×7 k-mesh for the density of states): 36 s on 16 vCPUs (AMD EPYC)."]}}